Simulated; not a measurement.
{"material": "Ir(001) on BaO(001) (rock salt structure)", "family": "metal films on oxides and halides", "design": {"metal": "Ir(001)", "substrate": "BaO(001)"}, "interface": "Ir(001) on BaO(001) (rock salt structure)", "metal_structure": "fcc", "model": "A clean film on a clean face, at 0 K. It is strained to a common cell with at least six of its atoms to a layer, and never to a smaller one or a multiple of that, even where the two lattices match, so it usually meets the face at many different sites. The work of adhesion is the work to part them, or twice the metal's surface energy if that is less. The contact angle follows from it by the Young–Dupré equation.", "method": "r²SCAN+rVV10 with PAW at 450 eV, in the DFT code. The learned potential PET-MAD searched for the face's reconstruction and the film's placing, and DFT relaxed the lowest that it found, with the ceramic's lower half held and the film's outer layers rigid. There is no dipole correction. Each material's crystal and surface energy, and an insulator's band edges, were calculated once beforehand, and aren't among this design's timed runs.", "check_against_measurements": {"summary": "The work of adhesion was compared with published wetting, mostly read at second hand (Harding 1970, Ogino 1973, Li 1992, Gladkikh 2015, and others). Nearly all is of liquid drops, whose works were divided by 0.78, the median ratio of the liquids' measured tensions to the calculated surface energies. On 46 pairs, changes were 0.73 J/m² off, against 0.84 for predicting none, but changes of substrate alone were no better than predicting none, and Fe, Co and Ni on silica came out about 1 J/m² too low. So the least change is supported only for a change of metal. A single contact angle, fitted to all pairs, does better, at 0.60. Pairs that reacted in the laboratory were left out, though some are allowed here, such as Ti on MgO. The angle was not scored, and the height and the barrier are unchecked. Three pairs that were found later, on Y₂O₃ and BaTiO₃, were missed by 0.4 to 0.6 J/m², and leave those figures nearly as they are. Only 16 of the listed crystals were compared, so the rest are unchecked, as are films of Sb, Bi and compounds.", "properties": {"work of adhesion": {"bar": "missed, with an error in a change of 0.73 J/m² where at most 0.45 was allowed, and 73% of signs right where 80% were needed", "least_change_taken_as_resolved": "0.8 J/m²"}}, "failed": {"a work of adhesion's change between two substrates": "an error in a change of 0.68 J/m², against a bar of 0.45 and 0.60 for predicting no change"}}, "work_of_adhesion_J_per_m2": 1.38, "work_to_part_J_per_m2": 1.38, "work_to_part_before_sides_relax_J_per_m2": 2.17, "work_to_part_by_PET_MAD_J_per_m2": 0.87, "given_back_as_sides_relax_J_per_m2": {"film": 0.2, "ceramic": 0.59}, "contact_angle_degrees": 128, "metal_surface_energy_J_per_m2": 3.55, "ceramic_surface_energy_mean_of_both_faces_J_per_m2": 0.56, "first_layer_above_highest_ceramic_atom_angstrom": 2.21, "first_layer_to_nearest_ceramic_atom": {"Ir–Ba": {"least_angstrom": 3.11, "mean_angstrom": 3.36, "film_atoms": 10, "film_atoms_near_the_least": 7, "near_means_within_angstrom": 0.35}, "Ir–O": {"least_angstrom": 1.96, "mean_angstrom": 3.31, "film_atoms": 10, "film_atoms_near_the_least": 2, "near_means_within_angstrom": 0.35}}, "in_the_top_angstrom_of_a_cell_of_the_bare_face": "1 Ba and 1 O", "area_angstrom2": 76.1, "film_principal_strains": [0.0176, 0.0176], "angle_as_laid_between_film_shortest_in_plane_bond_and_face_shortest_repeat_degrees": 8.1, "k_mesh": [3, 3, 1], "electron_barrier_with_HSE06_edges_eV": 1.9, "ceramic_HSE06_gap_on_its_mesh_eV": 3.27, "barrier_range_over_the_middle_atoms_eV": 1.21, "barrier_definition": "The bulk's HSE06 conduction edge, lined up on the electrostatic potential at the slab's middle atoms, less the slab's r²SCAN+rVV10 Fermi level. The range is the span of those atoms' line-ups. That span is between single sites of a thin, relaxed slab, and isn't the mean's error. In 173 test designs the innermost atoms alone moved the mean by at most about 0.25 eV.", "bulk_HSE06_and_r2SCAN_edges_seconds_on_16_CPUs": 16, "structure_relaxed_by_PET_MAD": {"cell_angstrom": [[3.902, 7.803, 0.0], [-7.803, 3.902, 0.0], [0.0, 0.0, 25.31]], "elements": ["Ba", "Ba", "Ba", "Ba", "Ba", "O", "O", "O", "O", "O", "Ba", "Ba", "Ba", "Ba", "Ba", "O", "O", "O", "O", "O", "Ba", "Ba", "Ba", "Ba", "Ba", "O", "O", "O", "O", "O", "Ir", "Ir", "Ir", "Ir", "Ir", "Ir", "Ir", "Ir", "Ir", "Ir", "Ir", "Ir", "Ir", "Ir", "Ir", "Ir", "Ir", "Ir", "Ir", "Ir", "Ir", "Ir", "Ir", "Ir", "Ir", "Ir", "Ir", "Ir", "Ir", "Ir", "Ir", "Ir", "Ir", "Ir", "Ir", "Ir", "Ir", "Ir", "Ir", "Ir"], "positions_angstrom": [[-1.952, 5.848, 5.5], [-1.952, 9.75, 5.5], [-5.854, 5.848, 5.5], [1.949, 5.848, 5.5], [-1.952, 1.947, 5.5], [-3.928, 7.787, 5.596], [3.875, 7.787, 5.596], [-0.027, 3.886, 5.596], [-0.027, 7.787, 5.596], [-3.928, 3.886, 5.596], [-3.902, 3.902, 8.231], [-3.902, 7.803, 8.231], [0.0, 0.0, 8.231], [0.0, 3.902, 8.231], [0.0, 7.803, 8.231], [-1.951, 5.852, 8.231], [-1.951, 9.754, 8.231], [-5.852, 5.852, 8.231], [1.951, 5.852, 8.231], [-1.951, 1.951, 8.231], [-1.816, 5.919, 11.18], [-2.006, 9.553, 11.257], [-5.778, 6.041, 11.253], [1.84, 5.772, 11.157], [-1.962, 1.938, 11.307], [-3.898, 7.804, 10.796], [-7.52, 4.004, 11.881], [-0.0, 3.908, 10.806], [0.041, 7.806, 10.809], [-4.055, 3.724, 11.866], [2.635, 13.805, 14.263], [2.297, 11.079, 14.226], [1.756, 8.308, 14.228], [5.326, 13.38, 14.263], [-0.1, 14.242, 14.188], [-0.28, 11.513, 13.833], [-0.881, 8.65, 14.182], [4.939, 10.729, 14.204], [-3.469, 11.805, 13.842], [0.25, 16.842, 14.178], [4.176, 14.964, 16.065], [3.779, 12.228, 16.065], [3.426, 9.443, 15.966], [3.054, 6.781, 15.979], [1.441, 15.365, 16.038], [0.999, 12.605, 15.981], [0.625, 9.945, 15.96], [-1.288, 15.729, 16.042], [-1.693, 12.941, 15.851], [-2.06, 10.339, 15.844], [2.611, 13.791, 17.893], [2.221, 11.06, 17.893], [1.831, 8.329, 17.893], [5.342, 13.401, 17.893], [-0.12, 14.181, 17.893], [-0.51, 11.45, 17.893], [-0.9, 8.719, 17.893], [4.952, 10.67, 17.893], [-3.241, 11.84, 17.893], [0.27, 16.912, 17.893], [4.172, 14.962, 19.81], [3.782, 12.23, 19.81], [3.392, 9.499, 19.81], [3.001, 6.768, 19.81], [1.441, 15.352, 19.81], [1.051, 12.621, 19.81], [0.66, 9.89, 19.81], [-1.29, 15.742, 19.81], [-1.68, 13.011, 19.81], [-2.071, 10.28, 19.81]]}, "structure_relaxed_by_DFT": {"cell_angstrom": [[3.902, 7.803, 0.0], [-7.803, 3.902, 0.0], [0.0, 0.0, 25.31]], "elements": ["Ba", "Ba", "Ba", "Ba", "Ba", "O", "O", "O", "O", "O", "Ba", "Ba", "Ba", "Ba", "Ba", "O", "O", "O", "O", "O", "Ba", "Ba", "Ba", "Ba", "Ba", "O", "O", "O", "O", "O", "Ir", "Ir", "Ir", "Ir", "Ir", "Ir", "Ir", "Ir", "Ir", "Ir", "Ir", "Ir", "Ir", "Ir", "Ir", "Ir", "Ir", "Ir", "Ir", "Ir", "Ir", "Ir", "Ir", "Ir", "Ir", "Ir", "Ir", "Ir", "Ir", "Ir", "Ir", "Ir", "Ir", "Ir", "Ir", "Ir", "Ir", "Ir", "Ir", "Ir"], "positions_angstrom": [[-1.952, 5.848, 5.5], [-1.952, 9.75, 5.5], [-5.854, 5.848, 5.5], [1.949, 5.848, 5.5], [-1.952, 1.947, 5.5], [-3.928, 7.787, 5.596], [3.875, 7.787, 5.596], [-0.027, 3.886, 5.596], [-0.027, 7.787, 5.596], [-3.928, 3.886, 5.596], [-3.902, 3.902, 8.231], [-3.902, 7.803, 8.231], [0.0, 0.0, 8.231], [0.0, 3.902, 8.231], [0.0, 7.803, 8.231], [-1.951, 5.852, 8.231], [-1.951, 9.754, 8.231], [-5.852, 5.852, 8.231], [1.951, 5.852, 8.231], [-1.951, 1.951, 8.231], [-1.839, 5.907, 11.11], [-1.995, 9.571, 11.153], [-5.784, 6.018, 11.154], [1.839, 5.769, 11.115], [-1.942, 1.935, 11.223], [-3.888, 7.79, 10.785], [-7.52, 4.009, 11.878], [0.008, 3.862, 10.777], [0.015, 7.815, 10.783], [-4.085, 3.732, 11.865], [2.616, 13.797, 14.187], [2.262, 11.083, 14.172], [1.77, 8.319, 14.172], [5.318, 13.406, 14.189], [-0.12, 14.228, 14.13], [-0.355, 11.487, 13.82], [-0.904, 8.668, 14.124], [4.938, 10.733, 14.138], [-3.417, 11.83, 13.828], [0.248, 16.878, 14.125], [4.156, 14.97, 15.965], [3.778, 12.236, 15.967], [3.419, 9.456, 15.883], [3.048, 6.794, 15.896], [1.43, 15.366, 15.94], [0.986, 12.608, 15.897], [0.61, 9.946, 15.879], [-1.296, 15.742, 15.943], [-1.705, 12.96, 15.8], [-2.066, 10.338, 15.795], [2.602, 13.797, 17.81], [2.212, 11.066, 17.81], [1.822, 8.335, 17.81], [5.334, 13.407, 17.81], [-0.129, 14.187, 17.81], [-0.519, 11.456, 17.81], [-0.909, 8.725, 17.81], [4.944, 10.676, 17.81], [-3.25, 11.846, 17.81], [0.262, 16.918, 17.81], [4.163, 14.968, 19.727], [3.773, 12.236, 19.727], [3.383, 9.505, 19.727], [2.993, 6.774, 19.727], [1.432, 15.358, 19.727], [1.042, 12.627, 19.727], [0.652, 9.895, 19.727], [-1.299, 15.748, 19.727], [-1.689, 13.017, 19.727], [-2.08, 10.286, 19.727]]}, "notes_on_the_results": {"warnings": ["The ceramic's top, from which the height is taken, is at its highest O, and 0.92 Å above the bare face's. Of the atoms in its outer 1 Å, 2 of 5 O have risen by 1.00 to 1.02 Å and 5 of 5 Ba have risen by 0.16 to 0.27 Å. The rest have kept their heights within 0.1 Å.", "The ceramic itself would cleave for less than the work of adhesion, at 1.12 J/m²."]}, "run_times": ["search of a film's placings with PET-MAD (70 atoms): 78 s on 16 vCPUs (AMD EPYC).", "r²SCAN+rVV10 relaxation of a slab, 5 runs (30 to 70 atoms): 17 to 349 s each on 16 vCPUs (AMD EPYC, Intel Xeon).", "r²SCAN+rVV10 levels of a slab (70 atoms): 131 s on 16 vCPUs (Intel Xeon)."]}